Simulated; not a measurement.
{"fragment": "CH2", "formula": "CH2", "covered_by": "CH3*, 10 in the cell, or 8.6 a nm²", "face": "Al₃Sc(111)", "about": "Part of a network of reactions for the thermal atomic layer deposition of Al3Sc on itself. The slab was cut from the crystal at rev-vdW-DF2's lattice (a = 4.094 Å), and is 7.3 Å thick, with its lowest 50% of atoms held and Al and Sc outermost. In rev-vdW-DF2 it had the lowest surface energy of 9 endings of 5 low-index faces that aren't polar, each in its smallest cell, at chemical potentials midway between those of the film's equilibria with its two neighbouring solids. In rev-vdW-DF2's tests of this slab with Cl, CO and an adatom, a finer k-mesh than the energies' moved an energy of adsorption by up to 0.03 eV (2.3%), a wider cell (where the site was the same) by 0.04 eV (2.8%), and more held layers by 0.11 eV (7.6%), where the percentages are of those energies' mean size.", "method": "Plane-wave PAW DFT in our DFT code. rev-vdW-DF2 made the structures and vibrations, from starts that learned potentials proposed, and r²SCAN+rVV10, optB88-vdW and RPBE are single points on those structures. optB88-vdW is close kin to rev-vdW-DF2, so their agreement shows little. RPBE has no dispersion, so it binds large fragments too weakly, to the slab and to each other. A star marks what is adsorbed. Energies are electronic, with no zero-point energy unless they say so. PET-MAD ran with D3 dispersion. The slab is Al48Sc16, with its lowest 32 atoms held, in a cell of 1.16 nm² by 22.5 Å, with a dipole correction. Its k-mesh is 2×2 shifted for structures and 3×3 shifted for energies, which are extrapolated from a Gaussian smearing of 0.2 eV. Each energy had a search for lower electronic states. rev-vdW-DF2's also tested for a magnet, and the other methods have spin only where it found one. In a bond or a structure the slab's atoms are marked (s) and the layer's (l), and z is from the slab's highest atom under the layer alone. Atoms count as bonded within 1.22 times the sum of their covalent radii plus 0.1 Å, and hollows of different stacking aren't told apart. Wavenumbers are with the slab held still, so by the reduced mass the stretch of a bond to one of its atoms is too low, by up to about half where that atom is much the lighter. The layer is held still too, so the stretch of a heavy atom's bond to one of its light atoms can be several times too low. The layer's copies are spectators, and whatever the equation names is added to them. Every structure has that same count, which stay whole on the slab but are arranged anew, and its energy is taken against the layer alone, as its own search arranged it, which needn't be the lowest way. What is added can squeeze the spectators into the rest of a small cell, which can cost more than on a wide face at this coverage. Only a metal atom that is added, bare or in a complex, may bond to spectators, and not if one of its ligands is their like. Any other bond to one counts as another species, and so as another step. Whether such a layer would form, or last at a process's temperature, isn't tested here.", "the_layer_alone_in_rev-vdW-DF2": {"copies_by_their_bonds": {"C to 1 Al and 1 Sc": 10}}, "known_errors": ["Against 9 binding energies of H, O and small molecules on Ru, Rh and Ir, derived from measurements, the mean absolute error was 0.33 eV (29% of the mean size) in rev-vdW-DF2, 0.49 (43%) in r²SCAN+rVV10, 0.33 (29%) in optB88-vdW and 0.29 (25%) in RPBE. In rev-vdW-DF2, all of them were too strong. RPBE's error is mostly that of NH₃ and two alkanes, which it binds too weakly or not at all. In rev-vdW-DF2, 7 differences between them of over 0.2 eV (0.61 on average) were 25% off, and 100% had the right sign. So rev-vdW-DF2 missed our pass mark (0.2 eV and 25%, with differences under 50% off and 85% right in sign). Trends between faces are barely tested. No measured case had a halogen, a precursor or a large ligand, or was on Mo or a compound.", "That check is of clean faces. Among spectators only two values were checked, water's binding among O on Ru and CO's barrier to burning among O on Rh (with 0.44 of a layer, against the measured 0.5), and the mean absolute error was 0.18 eV (20% of the mean size) in rev-vdW-DF2, 0.33 (37%) in r²SCAN+rVV10, 0.18 (21%) in optB88-vdW and 0.27 (30%) in RPBE. These are too few for a pass.", "A lower arrangement may exist. A fragment that is no step's reactant has seldom had such a start.", "Of 161 random states and tops on covered faces, a search twice as long from another seed found one lower by over 0.1 eV for 29 (18%), by 1.12 eV at most, and only a higher one for 25. It found one for 1 of the 2 that had none.", "In 14 random cases with no spin in the narrower cells, VASP's r²SCAN+rVV10 gave the saddles' heights over their two ends within 0.008 eV of this program's on average (1.0% of their mean size), and 0.04 eV at worst."], "search": "The learned potential PET-MAD relaxed 64 starts, and then 32 changes to the lowest. Some were set aside, as a spectator broke up (9 starts). Another learned potential relaxed the lowest again. DFT relaxed 5 of the proposed structures.", "reaction": "CH4(g) → CH2* + H2(g)", "its_energy_eV": {"covered": {"rev-vdW-DF2": 1.22, "r²SCAN+rVV10": 1.27, "optB88-vdW": 1.14, "RPBE": 1.82, "range": "0.68 eV, 50% of their mean size (0.13 eV without RPBE)", "signs": "agree"}, "clean": {"rev-vdW-DF2": 0.4, "r²SCAN+rVV10": 0.4, "optB88-vdW": 0.36, "RPBE": 0.85}}, "rise_from_the_clean_face_eV": {"rev-vdW-DF2": 0.82, "r²SCAN+rVV10": 0.87, "optB88-vdW": 0.78, "RPBE": 0.96, "range": "0.18 eV, 21% of their mean size (0.09 eV without RPBE)", "signs": "agree"}, "in_rev-vdW-DF2": {"bonded": "C to 2 Al and 1 Sc; H to 1 Sc", "bonded_on_the_clean_face": "C to 2 Al and 1 Sc; H to 1 Sc", "bonds_to_the_slab_Å": {"C1–Al(s)": [2.0, 2.08], "C1–Sc(s)": [2.31], "H2–Sc(s)": [2.2]}, "own_bonds_Å": {"C1–H2": 1.11, "C1–H3": 1.1}, "bader_charge_e": -1.45, "bader_charges_e": {"C1": -1.45, "H2": -0.04, "H3": 0.04}, "work_function_eV": {"the_layer_alone": 3.47, "with_it": 3.54}, "wavenumbers_cm-1": "377 409 497 500 548 735 1366 2887 3031", "to_the_nearest_spectators_Å": ["H3–H(l) 1.78", "H2–H(l) 1.88", "H2–H(l) 1.98"], "structure_Å": "C1 0.00 0.00 1.16; H2 0.06 -0.87 1.84; H3 0.05 0.82 1.88; Sc(s) -0.24 -1.96 -0.06; Al(s) 1.28 0.44 -0.31; Al(s) -1.69 0.64 0.13; H(l) 0.93 2.31 2.32; H(l) 0.69 -2.63 2.06; H(l) -1.22 -2.37 2.06"}, "run_times": ["a search for a fragment's layers with the learned potential PET-MAD (128 atoms): 4,426 s on 16 vCPUs (AMD EPYC).", "anneals by molecular dynamics, and relaxations with a learned potential, and not DFT (104 atoms): 67 s on one shared H100.", "relaxations with a learned potential, and not DFT, 2 runs (104 to 107 atoms): 1 s each on one shared H100.", "rev-vdW-DF2 relaxation of a slab in our DFT code, 10 runs (104 to 107 atoms): 49 to 108 s each on 16 vCPUs (AMD EPYC, Intel Xeon).", "rev-vdW-DF2 single point on a slab in our DFT code, with a search for lower electronic states, 4 runs (104 to 107 atoms): 23 to 230 s each on 16 vCPUs (AMD EPYC, Intel Xeon).", "a search for a fragment's poses with the learned potential PET-MAD (67 atoms): 93 s on 16 vCPUs (AMD EPYC).", "a search for a fragment's poses among spectators with the learned potential PET-MAD (107 atoms): 388 s on 16 vCPUs (Intel Xeon).", "r²SCAN+rVV10 single point on a slab in our DFT code, with a search for lower electronic states, 2 runs (104 to 107 atoms): 106 to 186 s each on 16 vCPUs (AMD EPYC, Intel Xeon).", "optB88-vdW single point on a slab in our DFT code, with a search for lower electronic states, 2 runs (104 to 107 atoms): 23 to 47 s each on 16 vCPUs (AMD EPYC, Intel Xeon).", "RPBE single point on a slab in our DFT code, with a search for lower electronic states, 2 runs (104 to 107 atoms): 25 to 43 s each on 16 vCPUs (AMD EPYC, Intel Xeon).", "rev-vdW-DF2 force constants of an adsorbate by finite differences in our DFT code (107 atoms): 276 s on 16 vCPUs (Intel Xeon)."]}